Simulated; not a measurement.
{"formula": "La2Al4O9", "space_group": "Pbam", "property": "electric field gradients and quadrupole couplings", "method": {"name": "r²SCAN", "program": "dft", "known_error": "In our tests on 74 crystals, 83 quadrupole couplings of various elements lay typically 10% from the measured ones, and within 25% four times in five, though small ones can be far off."}, "notes": ["The gradients are for atoms at rest. Vzz is the tensor's principal value of largest size. A coupling is the size of eQVzz/h, for the isotope's tabulated quadrupole moment Q (Stone, IAEA, INDC(NDS)-0833, 2021). A site's number counts its element's sites in the structure's order.", "The remaining notes are on the crystal's structure and ground state.", "The gap in r²SCAN is typically 20 to 30% too narrow, by our tests."], "structure": {"cell": {"a": 7.639, "b": 8.395, "c": 5.666}, "sites": [["La", "4g", 0.1489, 0.325, 0], ["Al", "4e", 0, 0, 0.2588], ["Al", "4h", 0.1425, 0.6612, 0.5], ["O", "2d", 0, 0.5, 0.5], ["O", "4g", 0.1533, 0.0514, 0], ["O", "4h", 0.1479, 0.0727, 0.5], ["O", "8i", 0.103, 0.782, 0.2499]], "relaxed_in": "r²SCAN", "starting_structure": "a calculated one from the Materials Project"}, "values": {"sites": {"La": {"Vzz_1e21_V_per_m2": -35.5, "asymmetry": 0.13, "isotope": "139La", "quadrupole_coupling_size_MHz": 177, "highest_NQR_line_MHz": 37.8}, "Al1": {"Vzz_1e21_V_per_m2": 1.59, "asymmetry": 0.4, "Vzz_axis": "towards a neighbouring O", "isotope": "27Al", "quadrupole_coupling_size_MHz": 5.64, "highest_NQR_line_MHz": 1.64}, "Al2": {"Vzz_1e21_V_per_m2": -1.02, "asymmetry": 0.24, "Vzz_axis": "at 55° to its shortest bond (to O)", "isotope": "27Al", "quadrupole_coupling_size_MHz": 3.6, "highest_NQR_line_MHz": 1.07}, "O1": {"Vzz_1e21_V_per_m2": -3.88, "asymmetry": 0.01, "isotope": "17O", "quadrupole_coupling_size_MHz": 2.4, "highest_NQR_line_MHz": 0.721}, "O2": {"Vzz_1e21_V_per_m2": 2.52, "asymmetry": 0.5, "isotope": "17O", "quadrupole_coupling_size_MHz": 1.56, "highest_NQR_line_MHz": 0.449}, "O3": {"Vzz_1e21_V_per_m2": -5.59, "asymmetry": 0.42, "isotope": "17O", "quadrupole_coupling_size_MHz": 3.46, "highest_NQR_line_MHz": 1.0}, "O4": {"Vzz_1e21_V_per_m2": 3.07, "asymmetry": 0.33, "isotope": "17O", "quadrupole_coupling_size_MHz": 1.9, "highest_NQR_line_MHz": 0.558}}}, "ground_state": {"method": "r²SCAN", "program": "dft", "energy_above_hull_meV_per_atom": 115, "magnetic_order": "none"}, "notes_on_the_results": {"notes": ["By Löwdin's projections, Al1's p orbital along the axis of Vzz holds 0.43 electrons, and the two across it 0.43 each on average; Al2's p orbital along the axis of Vzz holds 0.41 electrons, and the two across it 0.41 each on average. These counts move charge from anions to cations, so they compare only between sites with like neighbours, and to about 0.03 electron. In our tests an imbalance of under 0.2 electron followed the gradient poorly."]}, "run_times": {"this_property": ["r²SCAN single point with electric field gradients (30 atoms, 120 k-points): 9 s on 16 vCPUs (AMD EPYC).", "r²SCAN single point (30 atoms, 120 k-points): 12 s on 16 vCPUs (AMD EPYC).", "Together these used 5.6 vCPU-minutes."]}}